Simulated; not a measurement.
{"material": "amorphous SiO₂/largely crystalline HfO₂ with an oxide layer of 75% Nd and 25% Sm", "family": "dipole layers between amorphous silica and largely crystalline hafnia", "design": {"dopant": "Sm", "codopant": "Nd", "share": 75}, "added_cations_1e14_per_cm2": {"Nd": 5.44, "Sm": 1.81}, "method": "Learned potentials made this structure. NEP89 quenched the two films, and PET-MAD relaxed them, and then, with every mass set to 25 u, melted the middle of the stack at 5000 K, held it at 3200 K for 4.5 ps, cooled it to 1400 K in 9 ps and then to 100 K, and relaxed it. r²SCAN in our DFT code at 500 eV (PAW, Γ point, dipole correction) then relaxed it for up to 12 steps, towards 0.12 eV/Å. Atoms tagged 0 stayed where the potentials put them, and those tagged 2 moved as one body. The undoped stacks' and crystalline oxides' values were calculated beforehand in our DFT code, with the same PAW files. A threshold shift is the vacuum step of a blank, which is the same stack with a layer of HfO₂, less this stack's. The learned potential is poor for open 4f shells, so it melted La in place of Nd, and only the DFT relaxation tells the two apart. There Nd is trivalent, with its 4f electrons held in the core, so their levels are left out of the gap. The learned potential is poor for open 4f shells, so it melted Y in place of Sm, and only the DFT relaxation tells the two apart. There Sm is trivalent, with its 4f electrons held in the core, so their levels are left out of the gap.", "check_against_measurements": "This method missed its check: for six elements, differences between mean shifts were 0.32 V off, where 0.25 was allowed and predicting no change gives 0.44. That supports a large change's direction, and not its size. The other quantities are unchecked. No measured shift was compared for Nd. No measured shift was compared for Sm.", "limits": "There is no silicon channel, gate metal or fixed charge, and the layer was put at the interface by hand. The potentials have no explicit long-range electrostatics. PET-MAD's energies favour large dipoles more than r²SCAN's do, so it probably exaggerates differences between layers. The slab's free faces can set its gap. The melt's height is fixed by an assumed volume for each oxide, which the added thickness mostly repeats.", "note": "This is one small glass. Its step scatters from glass to glass by 0.6 to 1.2 V, depending on the layer, so only the mean of many is a prediction. A state's shares are as our DFT code divides it among the atoms, and another division would give other shares.", "caution": "Some of these results are doubtful; see the notes after them.", "zero_of_the_shifts": "The blank only adds HfO₂ to HfO₂, which should shift nothing, yet its vacuum step lies 0.26 ± 0.05 V from that of the stack with no layer, for an unknown cause. So the zero of these shifts is unsure by about that much, and those from the blank were mostly more negative than the measured ones.", "threshold_shift_of_all_cells_V": {"mean": -0.48, "standard_error": 0.07, "cells": 128, "mean_from_the_stack_with_no_layer": -0.215}, "r2SCAN": {"vacuum_step_hafnia_less_silica_eV": -0.863, "slab_gap_eV": 4.353, "highest_filled_state_shares": {"O": 0.96, "Si": 0.0, "Hf": 0.04, "Sm": 0.0, "Nd": 0.0}, "lowest_empty_state_shares": {"O": 0.58, "Si": 0.02, "Hf": 0.23, "Sm": 0.12, "Nd": 0.05}, "threshold_shift_V": -0.729, "largest_force_left_eV_per_angstrom": 0.079, "dopants": {"Nd": {"effective_coordination_number": 5.31, "oxygen_bond_angstrom": 2.374, "share_of_its_oxygens_on_Si": 0.5, "share_of_its_oxygens_on_Hf": 0.46}, "Sm": {"effective_coordination_number": 6.02, "oxygen_bond_angstrom": 2.358, "share_of_its_oxygens_on_Si": 0.08, "share_of_its_oxygens_on_Hf": 1.0}}, "Si_O_Si_bridges": 43, "oxygens_on_one_Si": 10, "O_O_bonds": 0}, "structure_from_the_learned_potentials": {"cell_angstrom": [10.5, 10.5, 29.0], "elements": "O O O Si O Si O Si O O O Si Si O Si O Si O O Si O O O Si Si O O O Si Si O Si O Si O Si O Si O Si O O Si O Si O O O O Si O O O O O O O O O O Si O Si O Si O O O O O Si O O O O O Hf O Hf Hf Hf Hf O O O O Hf O O Hf O O Hf O O Hf O O Hf O O O Hf O O O O Hf O Hf Hf O O O Hf O Hf O Hf O Hf O O Hf O O O O O O O O O O Hf Hf O Hf O Hf O O Hf O O O O Sm O Nd O Nd Sm O O Nd O O O O Nd Nd O Nd", "tags": "00010110010111000001011011011100011010101001101101001010110000110101000111112111221121212222221222112111212122122211121211122221211211212212211211111111111111111111", "positions_angstrom": [[5.747, 2.725, 7.425], [1.735, 3.892, 5.456], [0.318, 4.396, 7.602], [6.268, 3.099, 8.921], [6.294, 5.914, 7.285], [3.553, 3.66, 10.093], [0.639, 4.211, 10.454], [0.259, 4.372, 5.975], [9.318, 0.576, 5.194], [6.562, 8.022, 11.841], [5.131, 6.697, 5.189], [9.96, 8.388, 11.395], [1.11, 4.796, 8.97], [2.032, 1.132, 14.62], [8.843, 1.992, 5.854], [10.344, 5.91, 5.572], [7.461, 5.685, 8.387], [9.013, 8.357, 5.834], [1.593, 8.544, 7.558], [5.659, 9.286, 11.364], [6.5, 4.325, 5.234], [5.478, 9.04, 9.749], [0.412, 8.597, 10.072], [5.953, 2.95, 5.836], [1.479, 7.964, 9.052], [3.128, 4.579, 11.455], [3.918, 0.04, 8.421], [2.651, 4.335, 8.94], [1.493, 4.433, 11.88], [4.196, 8.948, 8.781], [9.634, 3.344, 5.365], [9.035, 6.769, 6.036], [1.346, 0.962, 8.227], [1.29, 2.587, 14.455], [6.588, 2.879, 12.421], [6.416, 5.857, 5.655], [0.633, 0.59, 12.221], [2.049, 9.017, 6.076], [6.794, 1.906, 9.871], [10.226, 0.905, 8.258], [7.081, 6.481, 9.724], [4.352, 7.884, 7.528], [3.193, 3.701, 6.184], [1.141, 6.404, 9.034], [7.432, 6.758, 11.285], [0.735, 9.336, 5.218], [2.958, 8.302, 9.687], [7.182, 5.48, 12.209], [9.304, 1.963, 7.423], [7.038, 1.676, 11.477], [8.743, 6.346, 7.609], [9.842, 10.011, 7.531], [1.416, 3.129, 12.882], [4.4, 3.028, 5.271], [9.031, 9.717, 11.438], [3.531, 5.275, 6.665], [5.106, 3.918, 9.726], [2.092, 3.45, 15.561], [7.236, 1.981, 5.519], [2.794, 10.474, 6.183], [9.833, 9.723, 5.931], [7.792, 6.409, 5.081], [9.8, 0.66, 11.353], [1.003, 5.706, 12.647], [3.943, 6.858, 6.291], [9.884, 1.064, 9.8], [7.516, 4.09, 8.704], [9.021, 7.094, 11.292], [2.828, 7.73, 5.478], [3.059, 2.506, 7.306], [2.815, 0.906, 7.536], [6.337, 0.231, 11.737], [9.061, 7.947, 20.201], [5.168, 0.92, 16.268], [10.137, 4.395, 16.464], [8.652, 1.7, 11.918], [0.403, 5.646, 23.489], [9.304, 7.793, 15.659], [10.295, 6.392, 16.876], [0.423, 7.36, 19.795], [2.154, 8.311, 22.384], [7.402, 5.647, 23.489], [10.072, 10.436, 19.557], [0.334, 2.354, 18.019], [7.403, 6.899, 21.905], [5.538, 8.311, 20.236], [9.152, 8.31, 22.387], [5.677, 2.96, 20.198], [7.4, 4.175, 22.101], [5.649, 3.06, 22.391], [0.401, 9.426, 22.101], [9.15, 4.499, 23.916], [7.403, 0.395, 23.495], [7.4, 1.649, 21.913], [4.134, 8.964, 17.858], [0.402, 0.394, 23.495], [5.656, 9.748, 23.916], [2.152, 4.497, 23.919], [3.944, 2.351, 15.749], [7.56, 0.557, 18.352], [7.405, 9.428, 22.098], [7.724, 3.24, 18.008], [7.424, 2.054, 19.655], [5.938, 8.716, 15.809], [5.647, 1.691, 23.867], [7.782, 3.145, 15.404], [2.15, 6.939, 23.857], [0.597, 1.56, 19.843], [5.652, 6.942, 23.859], [3.901, 5.647, 23.487], [3.856, 2.074, 19.655], [3.898, 4.174, 22.099], [9.15, 9.746, 23.919], [9.153, 1.689, 23.867], [7.357, 7.373, 16.13], [9.22, 2.62, 20.284], [5.84, 10.03, 17.428], [2.149, 1.687, 23.87], [9.316, 2.526, 16.616], [5.649, 4.501, 23.913], [3.829, 9.352, 19.757], [8.325, 6.097, 17.577], [3.51, 2.784, 17.826], [2.15, 3.057, 22.394], [0.402, 6.898, 21.904], [3.902, 6.9, 21.904], [2.154, 9.745, 23.914], [5.083, 0.463, 19.259], [9.154, 6.94, 23.861], [2.254, 8.619, 14.678], [9.581, 0.394, 16.47], [0.402, 1.647, 21.912], [10.202, 2.41, 14.682], [0.386, 5.675, 18.87], [9.15, 3.059, 22.393], [6.787, 4.534, 16.695], [3.899, 1.648, 21.912], [5.655, 8.311, 22.385], [2.108, 3.059, 20.193], [3.904, 0.394, 23.494], [3.906, 9.427, 22.1], [0.124, 8.203, 17.948], [9.204, 9.706, 18.013], [0.402, 4.174, 22.102], [2.475, 0.499, 19.724], [1.812, 6.126, 16.715], [2.193, 8.22, 20.232], [7.157, 7.038, 19.476], [0.357, 8.356, 12.716], [8.579, 3.96, 13.464], [5.068, 3.983, 15.83], [3.102, 0.96, 12.368], [1.655, 4.103, 17.737], [4.153, 2.49, 13.754], [3.989, 6.398, 13.99], [5.152, 4.591, 13.393], [7.464, 8.602, 17.895], [7.199, 5.663, 15.02], [3.265, 2.15, 10.469], [5.875, 6.261, 17.387], [2.591, 7.52, 12.646], [0.351, 9.754, 14.597], [4.213, 9.329, 12.077], [3.704, 7.326, 16.102]]}, "structure_after_r2SCAN": {"cell_angstrom": [10.5, 10.5, 29.0], "elements": "O O O Si O Si O Si O O O Si Si O Si O Si O O Si O O O Si Si O O O Si Si O Si O Si O Si O Si O Si O O Si O Si O O O O Si O O O O O O O O O O Si O Si O Si O O O O O Si O O O O O Hf O Hf Hf Hf Hf O O O O Hf O O Hf O O Hf O O Hf O O Hf O O O Hf O O O O Hf O Hf Hf O O O Hf O Hf O Hf O Hf O O Hf O O O O O O O O O O Hf Hf O Hf O Hf O O Hf O O O O Sm O Nd O Nd Sm O O Nd O O O O Nd Nd O Nd", "tags": "00010110010111000001011011011100011010101001101101001010110000110101000111112111221121212222221222112111212122122211121211122221211211212212211211111111111111111111", "positions_angstrom": [[5.747, 2.725, 7.425], [1.735, 3.892, 5.456], [0.318, 4.396, 7.602], [6.255, 3.104, 8.921], [6.294, 5.914, 7.285], [3.531, 3.617, 10.063], [0.593, 4.229, 10.393], [0.259, 4.372, 5.975], [9.318, 0.576, 5.194], [6.454, 8.016, 11.847], [5.131, 6.697, 5.189], [9.861, 8.369, 11.351], [1.113, 4.803, 8.946], [1.843, 1.189, 14.518], [8.843, 1.992, 5.854], [10.344, 5.91, 5.572], [7.461, 5.685, 8.387], [9.013, 8.357, 5.834], [1.593, 8.544, 7.558], [5.572, 9.298, 11.362], [6.5, 4.325, 5.234], [5.46, 9.042, 9.745], [0.375, 8.558, 10.064], [5.953, 2.95, 5.836], [1.464, 7.961, 9.046], [3.097, 4.53, 11.413], [3.918, 0.04, 8.421], [2.644, 4.322, 8.914], [1.451, 4.464, 11.803], [4.182, 8.948, 8.778], [9.634, 3.344, 5.365], [9.035, 6.769, 6.036], [1.346, 0.962, 8.227], [1.077, 2.624, 14.293], [6.483, 2.876, 12.369], [6.416, 5.857, 5.655], [0.511, 0.545, 12.231], [2.049, 9.017, 6.076], [6.74, 1.88, 9.848], [10.226, 0.905, 8.258], [7.014, 6.537, 9.662], [4.352, 7.884, 7.528], [3.193, 3.701, 6.184], [1.157, 6.404, 8.989], [7.318, 6.765, 11.238], [0.735, 9.336, 5.218], [2.936, 8.304, 9.686], [7.02, 5.44, 12.061], [9.304, 1.963, 7.423], [6.945, 1.659, 11.458], [8.743, 6.346, 7.609], [9.842, 10.011, 7.531], [1.237, 3.13, 12.722], [4.4, 3.028, 5.271], [8.934, 9.704, 11.319], [3.531, 5.275, 6.665], [5.081, 3.915, 9.705], [1.869, 3.55, 15.343], [7.236, 1.981, 5.519], [2.794, 10.474, 6.183], [9.833, 9.723, 5.931], [7.792, 6.409, 5.081], [9.702, 0.644, 11.322], [1.028, 5.777, 12.529], [3.943, 6.858, 6.291], [9.883, 1.089, 9.792], [7.516, 4.09, 8.704], [8.914, 7.079, 11.266], [2.828, 7.73, 5.478], [3.059, 2.506, 7.306], [2.815, 0.906, 7.536], [6.284, 0.213, 11.749], [8.723, 8.082, 19.909], [4.954, 0.998, 16.012], [9.821, 4.461, 16.188], [8.563, 1.692, 11.878], [0.071, 5.758, 23.205], [9.021, 7.875, 15.362], [9.994, 6.462, 16.583], [0.077, 7.481, 19.509], [1.822, 8.423, 22.1], [7.07, 5.759, 23.205], [9.737, 10.521, 19.297], [0.047, 2.401, 17.756], [7.072, 7.012, 21.621], [5.202, 8.416, 19.956], [8.82, 8.422, 22.103], [5.369, 3.046, 19.926], [7.069, 4.288, 21.817], [5.318, 3.172, 22.107], [0.07, 9.538, 21.817], [8.819, 4.611, 23.632], [7.072, 0.507, 23.211], [7.068, 1.761, 21.629], [3.8, 9.012, 17.569], [0.07, 0.506, 23.211], [5.325, 9.86, 23.632], [1.82, 4.609, 23.634], [3.719, 2.428, 15.54], [7.238, 0.611, 18.091], [7.073, 9.54, 21.814], [7.452, 3.293, 17.763], [7.111, 2.115, 19.389], [5.618, 8.776, 15.515], [5.315, 1.804, 23.583], [7.512, 3.147, 15.18], [1.819, 7.052, 23.572], [0.283, 1.621, 19.577], [5.32, 7.054, 23.575], [3.569, 5.759, 23.203], [3.559, 2.136, 19.404], [3.567, 4.286, 21.815], [8.818, 9.858, 23.635], [8.822, 1.802, 23.583], [7.055, 7.446, 15.789], [8.894, 2.708, 20.011], [5.526, 10.066, 17.151], [1.818, 1.799, 23.586], [9.043, 2.536, 16.376], [5.318, 4.613, 23.629], [3.486, 9.43, 19.458], [8.003, 6.157, 17.244], [3.297, 2.854, 17.584], [1.818, 3.169, 22.11], [0.07, 7.011, 21.62], [3.571, 7.012, 21.62], [1.823, 9.857, 23.63], [4.753, 0.524, 18.984], [8.823, 7.052, 23.577], [2.179, 8.744, 14.529], [9.314, 0.412, 16.215], [0.07, 1.759, 21.628], [9.989, 2.439, 14.488], [0.005, 5.792, 18.61], [8.818, 3.171, 22.109], [6.587, 4.599, 16.423], [3.567, 1.76, 21.628], [5.323, 8.423, 22.101], [1.797, 3.151, 19.91], [3.572, 0.506, 23.21], [3.575, 9.539, 21.816], [-0.201, 8.294, 17.657], [8.866, 9.763, 17.765], [0.07, 4.286, 21.818], [2.145, 0.583, 19.455], [1.514, 6.26, 16.462], [1.856, 8.314, 19.952], [6.808, 7.042, 19.199], [0.214, 8.36, 12.69], [8.379, 3.952, 13.306], [4.848, 4.052, 15.581], [2.927, 0.96, 12.308], [1.392, 4.212, 17.556], [3.947, 2.543, 13.542], [3.872, 6.461, 13.811], [5.003, 4.617, 13.251], [7.143, 8.655, 17.564], [6.992, 5.668, 14.72], [3.243, 2.102, 10.407], [5.556, 6.338, 17.013], [2.473, 7.634, 12.572], [0.22, 9.792, 14.49], [4.094, 9.396, 12.006], [3.477, 7.338, 15.892]]}, "notes_on_the_results": {"known_limit": "Where our DFT code holds a lanthanide's 4f shell in the core, it uses pslibrary's PAW files with an added f projector. That projector was set by agreement with VASP, so a repeat in VASP isn't wholly independent. "}, "run_times": ["melt and quench of 2 cells with the learned potential PET-MAD, 64 runs (164 atoms): 2,916 to 4,838 s each on 4 vCPUs (AMD EPYC, Intel Xeon).", "r²SCAN relaxation in our DFT code, 128 runs (164 atoms): 154 to 1,115 s each on 16 vCPUs (AMD EPYC, Intel Xeon).", "HSE06 single point in our DFT code, 4 runs (164 atoms): 474 to 1,267 s each on 16 vCPUs (AMD EPYC, Intel Xeon)."]}